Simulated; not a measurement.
{"formula": "Ba4Ru2WO12", "space_group": "R3m", "property": "Mössbauer parameters", "of": {"nucleus": "99Ru"}, "method": {"name": "r²SCAN", "program": "dft", "known_error": "In our tests its isomer shifts missed 11 measured ones by 0.06 mm/s on average, of a range of 1.9."}, "notes": ["The parameters are for atoms at rest. Velocities are for the γ ray of 89.4 keV. The coupling is eQVzz, for the excited level's tabulated quadrupole moment Q of +231 mb (Stone, IAEA, INDC(NDS)-0833, 2021). A site's number counts its element's sites in the structure's order.", "The hyperfine field rests on the calculated magnetic order, leaves out its orbital and dipolar parts, which can be as large, and isn't given as a value. In our tests on two oxides, with parallel spins, it was 0.9 and 2.9 times the measured one.", "The isomer shift is against Ru metal, from the density at the nucleus by a straight line that is fitted to the measured shifts of 11 sites. Four of those are complex ions, which we calculated in salts of our own choice. We haven't compared this nucleus's calculated couplings with measured ones.", "Spin–orbit coupling is left out, which can move the gradients at and beside W. In our tests it moved some heavy elements' by next to nothing, and Bi's in Bi₂Se₃ by over half.", "The gradients are those of the magnetic state, whose order, uneven filling of the orbitals or slight distortion can give a site a gradient or an asymmetry that the structure's symmetry forbids.", "The gradient at Ru depends on how its open d shell is filled, which spin–orbit coupling, left out here, can change. In our tests on four salts of Fe with nearly degenerate d orbitals, the splittings were mostly 1.6 to 3 times too large.", "The remaining notes are on the crystal's structure and ground state.", "The magnetic orders were compared without spin–orbit coupling, which is strong on Ru, and can change which is lowest.", "r²SCAN can choose the wrong magnetic order, or give one to a crystal that really has none."], "caution": "The crystal's structure or ground state is in some doubt; see the notes after the results.", "structure": {"cell": {"a": 5.71, "c": 27.923}, "sites": [["Ba", "3a", 0, 0, 0], ["Ba", "3a", 0, 0, 0.1542], ["Ba", "3a", 0, 0, 0.4196], ["Ba", "3a", 0, 0, 0.581], ["Ru", "3a", 0, 0, 0.29], ["Ru", "3a", 0, 0, 0.7086], ["W", "3a", 0, 0, 0.8687], ["O", "9b", 0.1593, 0.8407, 0.7424], ["O", "9b", 0.1617, 0.8383, 0.3289], ["O", "9b", 0.1664, 0.8336, 0.9153], ["O", "9b", 0.1744, 0.8256, 0.5034]], "relaxed_in": "r²SCAN", "starting_structure": "a calculated one from the Open Quantum Materials Database"}, "values": {"sites": {"Ru1": {"isomer_shift_mm_per_s": -0.06, "quadrupole_coupling_mm_per_s": 0.01, "Vzz_1e21_V_per_m2": 0.193, "asymmetry": 0, "Vzz_axis": "along c", "contact_hyperfine_field_T": null}, "Ru2": {"isomer_shift_mm_per_s": 0.05, "quadrupole_coupling_mm_per_s": -0.18, "Vzz_1e21_V_per_m2": -2.27, "asymmetry": 0, "Vzz_axis": "along c", "contact_hyperfine_field_T": null}}, "mean_isomer_shift_mm_per_s": -0.01}, "ground_state": {"method": "r²SCAN", "program": "dft", "energy_above_hull_meV_per_atom": 0, "magnetic_order": "ferrimagnetic"}, "notes_on_the_results": {"notes": ["At Ru1 the calculation gives a contact hyperfine field of size 44.3 T.", "At Ru2 the calculation gives a contact hyperfine field of size 40.9 T.", "By Löwdin's projections, Ru1's d orbitals hold 6.01 electrons, and dxy + dx²−y² − (dxz + dyz)/2 − dz² is −0.02, with z along the axis of Vzz; Ru2's d orbitals hold 6.05 electrons, and dxy + dx²−y² − (dxz + dyz)/2 − dz² is −0.05, with z along the axis of Vzz. These counts move charge from anions to cations, so they compare only between sites with like neighbours, and to about 0.03 electron. A positive imbalance makes Vzz more positive, but uneven p orbitals, which aren't counted, often outweigh it.", "The remaining notes are on the crystal's structure and ground state.", "Without a U, the gap in r²SCAN of a compound with moments on an open d shell can be several times too narrow."]}, "run_times": {"this_property": ["r²SCAN single point with electric field gradients (19 atoms, 196 k-points, spin-polarised): 30 s on 16 vCPUs (AMD EPYC).", "r²SCAN single point (19 atoms, 196 k-points, spin-polarised): 33 s on 16 vCPUs (AMD EPYC).", "Together these used 17 vCPU-minutes."]}}